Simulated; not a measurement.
{"series": "on α-cristobalite SiO₂(101) with 4.9 single silanols per nm²: first MBr₄ binds at O–H and loses Br as HBr; and in this step NH₃ replaces the grafted group's Br with NH₂, releasing HBr", "what_changes": "the central atom M", "about": "These values are gathered from the members' own records, and the series may have further members that aren't given here. A pair of members is compared in the methods that have both. The methods disagree on it if two put it in opposite orders, each by more than any stated margin, and it's otherwise too close to tell if one is within that margin. Signs are counted likewise. A percentage is null where the mean size is within the margin. Agreement between methods doesn't show that they're right.", "quantities": [{"quantity": "the barrier from the lowest earlier minimum on the surface to the saddle, in eV", "methods_and_checks": [{"for": ["Ge", "Sn", "Ti"], "about": "Plane-wave PAW DFT on slabs in VASP 6.6.1, with no zero-point terms. A learned potential proposed the structures, r²SCAN+rVV10 converged them, and any other method is a single point on those. This sort of step missed our check against measurements. Against 4 measured apparent activation energies, of silanes with silica's OH and of water with Al–CH₃, with zero-point terms added, r²SCAN+rVV10 was off by 0.27 eV on average (31% of their mean size), and too low in 2. On the same structures the error was 0.26 eV (30%) in HSE06-D3(BJ), 0.28 eV (33%) in rev-vdW-DF2, 0.48 eV (56%) in RPBE. Of 5 differences over 0.3 eV between those cases, r²SCAN+rVV10 had the right sign in 3, and was off by 0.45 eV (55%) on average. One reference was measured in supercritical CO₂, and one is our slope through two measured rates. No barrier of a metal precursor, or on a nitride, was checked. As a rough test of energies, one molecule's ligand exchanges in r²SCAN+rVV10 released this share of a whole cycle's measured heat, which includes the film's condensation: 72% for Al₂O₃. These checks, and any counts of repeated searches, are from calculations in our DFT code, another code. On our DFT code's structures for 81 cases, VASP's barriers and energies differed from that code's by a mean 0.016 eV in r²SCAN+rVV10 (1.4% of their mean size), by 0.009 eV or less in HSE06-D3(BJ) and RPBE (under 1%), and by 0.031 eV in rev-vdW-DF2 (3%). In the 38 quickest of 64 cases that were repeated whole, r²SCAN+rVV10's values differed by a median 0.013 eV (1%). But three of those searches ended with another path or site, and had values up to fourfold, or 1.5 eV, apart. RPBE has no dispersion term, so can put a state that dispersion binds, as it does a large adsorbed molecule, far too high. The methods' agreement is therefore also counted without it. A value “on a cluster” is a hybrid's on the slab, corrected to the named method on a cluster that is cut from it, and so isn't independent of that hybrid's."}, {"for": ["Zr"], "about": "Plane-wave PAW DFT on slabs in VASP 6.6.1, with no zero-point terms. A learned potential proposed the structures, r²SCAN+rVV10 converged them, and any other method is a single point on those. This sort of step missed our check against measurements. Against 4 measured apparent activation energies, of silanes with silica's OH and of water with Al–CH₃, with zero-point terms added, r²SCAN+rVV10 was off by 0.27 eV on average (31% of their mean size), and too low in 2. On the same structures the error was 0.26 eV (30%) in HSE06-D3(BJ), 0.28 eV (33%) in rev-vdW-DF2, 0.48 eV (56%) in RPBE. Of 5 differences over 0.3 eV between those cases, r²SCAN+rVV10 had the right sign in 3, and was off by 0.45 eV (55%) on average. One reference was measured in supercritical CO₂, and one is our slope through two measured rates. No barrier of a metal precursor, or on a nitride, was checked. As a rough test of energies, one molecule's ligand exchanges in r²SCAN+rVV10 released this share of a whole cycle's measured heat, which includes the film's condensation: 72% for Al₂O₃. These checks, and any counts of repeated searches, are from calculations in our DFT code, another code. On our DFT code's structures for 81 cases, VASP's barriers and energies differed from that code's by a mean 0.016 eV in r²SCAN+rVV10 (1.4% of their mean size), by 0.009 eV or less in HSE06-D3(BJ) and RPBE (under 1%), and by 0.031 eV in rev-vdW-DF2 (3%). In the 38 quickest of 64 cases that were repeated whole, r²SCAN+rVV10's values differed by a median 0.013 eV (1%). But three of those searches ended with another path or site, and had values up to fourfold, or 1.5 eV, apart. RPBE has no dispersion term, so can put a state that dispersion binds, as it does a large adsorbed molecule, far too high. The methods' agreement is therefore also counted without it."}], "members": [{"member": "Ge", "r²SCAN+rVV10": 0.81, "CCSD(T) on a cluster": 0.86, "HSE06-D3(BJ)": 0.78, "rev-vdW-DF2": 0.83, "RPBE": 0.79, "ωB97M-V on a cluster": 0.9}, {"member": "Sn", "r²SCAN+rVV10": 1.52, "CCSD(T) on a cluster": 1.6, "HSE06-D3(BJ)": 1.5, "rev-vdW-DF2": 1.39, "RPBE": 1.36, "ωB97M-V on a cluster": 1.64}, {"member": "Ti", "r²SCAN+rVV10": 1.6, "CCSD(T) on a cluster": 1.83, "HSE06-D3(BJ)": 1.62, "rev-vdW-DF2": 1.51, "RPBE": 1.5, "ωB97M-V on a cluster": 1.78}, {"member": "Zr", "r²SCAN+rVV10": 1.89, "HSE06-D3(BJ)": 1.89, "rev-vdW-DF2": 1.77, "RPBE": 1.86}], "agreement": {"margin": 0.03, "all methods but CCSD(T) on a cluster and RPBE and ωB97M-V on a cluster": {"on_each_member's_sign": {"agree": 4, "disagree": 0}, "on_each_pair's_order": {"agree": 6, "disagree": 0}}, "all methods": {"on_each_member's_sign": {"agree": 4, "disagree": 0}, "on_each_pair's_order": {"agree": 6, "disagree": 0}}, "HSE06-D3(BJ) against r²SCAN+rVV10": {"on_each_member's_sign": {"agree": 4, "disagree": 0}, "on_each_pair's_order": {"agree": 6, "disagree": 0}, "mean_difference": -0.0075, "mean_absolute_difference_as_percent_of_the_mean_size": 1.2, "mean_absolute_difference_in_changes_between_members_as_percent_of_their_mean_size": 5.1}, "rev-vdW-DF2 against r²SCAN+rVV10": {"on_each_member's_sign": {"agree": 4, "disagree": 0}, "on_each_pair's_order": {"agree": 6, "disagree": 0}, "mean_difference": -0.08, "mean_absolute_difference_as_percent_of_the_mean_size": 6.2, "mean_absolute_difference_in_changes_between_members_as_percent_of_their_mean_size": 14.5}, "RPBE against r²SCAN+rVV10": {"on_each_member's_sign": {"agree": 4, "disagree": 0}, "on_each_pair's_order": {"agree": 6, "disagree": 0}, "mean_difference": -0.0775, "mean_absolute_difference_as_percent_of_the_mean_size": 5.3, "mean_absolute_difference_in_changes_between_members_as_percent_of_their_mean_size": 14.8}, "CCSD(T) on a cluster against r²SCAN+rVV10": {"on_each_member's_sign": {"agree": 3, "disagree": 0}, "on_each_pair's_order": {"agree": 3, "disagree": 0}, "mean_difference": 0.12, "mean_absolute_difference_as_percent_of_the_mean_size": 9.2, "mean_absolute_difference_in_changes_between_members_as_percent_of_their_mean_size": 22.8}, "ωB97M-V on a cluster against r²SCAN+rVV10": {"on_each_member's_sign": {"agree": 3, "disagree": 0}, "on_each_pair's_order": {"agree": 3, "disagree": 0}, "mean_difference": 0.13, "mean_absolute_difference_as_percent_of_the_mean_size": 9.9, "mean_absolute_difference_in_changes_between_members_as_percent_of_their_mean_size": 11.4}}}, {"quantity": "the largest rise on the whole way from the reactants to the products, any desorption included, in eV", "methods_and_checks": [{"for": ["Ge", "Sn", "Ti"], "about": "Plane-wave PAW DFT on slabs in VASP 6.6.1, with no zero-point terms. A learned potential proposed the structures, r²SCAN+rVV10 converged them, and any other method is a single point on those. This sort of step missed our check against measurements. Against 4 measured apparent activation energies, of silanes with silica's OH and of water with Al–CH₃, with zero-point terms added, r²SCAN+rVV10 was off by 0.27 eV on average (31% of their mean size), and too low in 2. On the same structures the error was 0.26 eV (30%) in HSE06-D3(BJ), 0.28 eV (33%) in rev-vdW-DF2, 0.48 eV (56%) in RPBE. Of 5 differences over 0.3 eV between those cases, r²SCAN+rVV10 had the right sign in 3, and was off by 0.45 eV (55%) on average. One reference was measured in supercritical CO₂, and one is our slope through two measured rates. No barrier of a metal precursor, or on a nitride, was checked. As a rough test of energies, one molecule's ligand exchanges in r²SCAN+rVV10 released this share of a whole cycle's measured heat, which includes the film's condensation: 72% for Al₂O₃. These checks, and any counts of repeated searches, are from calculations in our DFT code, another code. On our DFT code's structures for 81 cases, VASP's barriers and energies differed from that code's by a mean 0.016 eV in r²SCAN+rVV10 (1.4% of their mean size), by 0.009 eV or less in HSE06-D3(BJ) and RPBE (under 1%), and by 0.031 eV in rev-vdW-DF2 (3%). In the 38 quickest of 64 cases that were repeated whole, r²SCAN+rVV10's values differed by a median 0.013 eV (1%). But three of those searches ended with another path or site, and had values up to fourfold, or 1.5 eV, apart. RPBE has no dispersion term, so can put a state that dispersion binds, as it does a large adsorbed molecule, far too high. The methods' agreement is therefore also counted without it. A value “on a cluster” is a hybrid's on the slab, corrected to the named method on a cluster that is cut from it, and so isn't independent of that hybrid's."}, {"for": ["Zr"], "about": "Plane-wave PAW DFT on slabs in VASP 6.6.1, with no zero-point terms. A learned potential proposed the structures, r²SCAN+rVV10 converged them, and any other method is a single point on those. This sort of step missed our check against measurements. Against 4 measured apparent activation energies, of silanes with silica's OH and of water with Al–CH₃, with zero-point terms added, r²SCAN+rVV10 was off by 0.27 eV on average (31% of their mean size), and too low in 2. On the same structures the error was 0.26 eV (30%) in HSE06-D3(BJ), 0.28 eV (33%) in rev-vdW-DF2, 0.48 eV (56%) in RPBE. Of 5 differences over 0.3 eV between those cases, r²SCAN+rVV10 had the right sign in 3, and was off by 0.45 eV (55%) on average. One reference was measured in supercritical CO₂, and one is our slope through two measured rates. No barrier of a metal precursor, or on a nitride, was checked. As a rough test of energies, one molecule's ligand exchanges in r²SCAN+rVV10 released this share of a whole cycle's measured heat, which includes the film's condensation: 72% for Al₂O₃. These checks, and any counts of repeated searches, are from calculations in our DFT code, another code. On our DFT code's structures for 81 cases, VASP's barriers and energies differed from that code's by a mean 0.016 eV in r²SCAN+rVV10 (1.4% of their mean size), by 0.009 eV or less in HSE06-D3(BJ) and RPBE (under 1%), and by 0.031 eV in rev-vdW-DF2 (3%). In the 38 quickest of 64 cases that were repeated whole, r²SCAN+rVV10's values differed by a median 0.013 eV (1%). But three of those searches ended with another path or site, and had values up to fourfold, or 1.5 eV, apart. RPBE has no dispersion term, so can put a state that dispersion binds, as it does a large adsorbed molecule, far too high. The methods' agreement is therefore also counted without it."}], "members": [{"member": "Ge", "r²SCAN+rVV10": 1.26, "CCSD(T) on a cluster": 1.05, "HSE06-D3(BJ)": 1.21, "rev-vdW-DF2": 1.23, "RPBE": 0.79, "ωB97M-V on a cluster": 1.15}, {"member": "Sn", "r²SCAN+rVV10": 2.0, "CCSD(T) on a cluster": 1.87, "HSE06-D3(BJ)": 1.97, "rev-vdW-DF2": 1.83, "RPBE": 1.36, "ωB97M-V on a cluster": 1.95}, {"member": "Ti", "r²SCAN+rVV10": 1.93, "CCSD(T) on a cluster": 1.89, "HSE06-D3(BJ)": 1.94, "rev-vdW-DF2": 1.8, "RPBE": 1.5, "ωB97M-V on a cluster": 1.87}, {"member": "Zr", "r²SCAN+rVV10": 2.19, "HSE06-D3(BJ)": 2.19, "rev-vdW-DF2": 2.06, "RPBE": 1.86}], "agreement": {"margin": 0.03, "all methods but CCSD(T) on a cluster and RPBE and ωB97M-V on a cluster": {"on_each_member's_sign": {"agree": 4, "disagree": 0}, "on_each_pair's_order": {"agree": 5, "disagree": 0, "too_close_to_tell": 1}}, "all methods": {"on_each_member's_sign": {"agree": 4, "disagree": 0}, "on_each_pair's_order": {"agree": 5, "disagree": 1}}, "HSE06-D3(BJ) against r²SCAN+rVV10": {"on_each_member's_sign": {"agree": 4, "disagree": 0}, "on_each_pair's_order": {"agree": 5, "disagree": 0, "too_close_to_tell": 1}, "mean_difference": -0.0175, "mean_absolute_difference_as_percent_of_the_mean_size": 1.2, "mean_absolute_difference_in_changes_between_members_as_percent_of_their_mean_size": 7.3}, "rev-vdW-DF2 against r²SCAN+rVV10": {"on_each_member's_sign": {"agree": 4, "disagree": 0}, "on_each_pair's_order": {"agree": 5, "disagree": 0, "too_close_to_tell": 1}, "mean_difference": -0.115, "mean_absolute_difference_as_percent_of_the_mean_size": 6.2, "mean_absolute_difference_in_changes_between_members_as_percent_of_their_mean_size": 14.7}, "RPBE against r²SCAN+rVV10": {"on_each_member's_sign": {"agree": 4, "disagree": 0}, "on_each_pair's_order": {"agree": 5, "disagree": 1}, "mean_difference": -0.467, "mean_absolute_difference_as_percent_of_the_mean_size": 25.3, "mean_absolute_difference_in_changes_between_members_as_percent_of_their_mean_size": 33.9}, "CCSD(T) on a cluster against r²SCAN+rVV10": {"on_each_member's_sign": {"agree": 3, "disagree": 0}, "on_each_pair's_order": {"agree": 2, "disagree": 0, "too_close_to_tell": 1}, "mean_difference": -0.127, "mean_absolute_difference_as_percent_of_the_mean_size": 7.3, "mean_absolute_difference_in_changes_between_members_as_percent_of_their_mean_size": 23.0}, "ωB97M-V on a cluster against r²SCAN+rVV10": {"on_each_member's_sign": {"agree": 3, "disagree": 0}, "on_each_pair's_order": {"agree": 3, "disagree": 0}, "mean_difference": -0.0733, "mean_absolute_difference_as_percent_of_the_mean_size": 4.2, "mean_absolute_difference_in_changes_between_members_as_percent_of_their_mean_size": 8.1}}}, {"quantity": "the saddle's energy from the gas, in eV", "methods_and_checks": [{"for": ["Ge", "Sn", "Ti"], "about": "Plane-wave PAW DFT on slabs in VASP 6.6.1, with no zero-point terms. A learned potential proposed the structures, r²SCAN+rVV10 converged them, and any other method is a single point on those. This sort of step missed our check against measurements. Against 4 measured apparent activation energies, of silanes with silica's OH and of water with Al–CH₃, with zero-point terms added, r²SCAN+rVV10 was off by 0.27 eV on average (31% of their mean size), and too low in 2. On the same structures the error was 0.26 eV (30%) in HSE06-D3(BJ), 0.28 eV (33%) in rev-vdW-DF2, 0.48 eV (56%) in RPBE. Of 5 differences over 0.3 eV between those cases, r²SCAN+rVV10 had the right sign in 3, and was off by 0.45 eV (55%) on average. One reference was measured in supercritical CO₂, and one is our slope through two measured rates. No barrier of a metal precursor, or on a nitride, was checked. As a rough test of energies, one molecule's ligand exchanges in r²SCAN+rVV10 released this share of a whole cycle's measured heat, which includes the film's condensation: 72% for Al₂O₃. These checks, and any counts of repeated searches, are from calculations in our DFT code, another code. On our DFT code's structures for 81 cases, VASP's barriers and energies differed from that code's by a mean 0.016 eV in r²SCAN+rVV10 (1.4% of their mean size), by 0.009 eV or less in HSE06-D3(BJ) and RPBE (under 1%), and by 0.031 eV in rev-vdW-DF2 (3%). In the 38 quickest of 64 cases that were repeated whole, r²SCAN+rVV10's values differed by a median 0.013 eV (1%). But three of those searches ended with another path or site, and had values up to fourfold, or 1.5 eV, apart. RPBE has no dispersion term, so can put a state that dispersion binds, as it does a large adsorbed molecule, far too high. The methods' agreement is therefore also counted without it. A value “on a cluster” is a hybrid's on the slab, corrected to the named method on a cluster that is cut from it, and so isn't independent of that hybrid's."}, {"for": ["Zr"], "about": "Plane-wave PAW DFT on slabs in VASP 6.6.1, with no zero-point terms. A learned potential proposed the structures, r²SCAN+rVV10 converged them, and any other method is a single point on those. This sort of step missed our check against measurements. Against 4 measured apparent activation energies, of silanes with silica's OH and of water with Al–CH₃, with zero-point terms added, r²SCAN+rVV10 was off by 0.27 eV on average (31% of their mean size), and too low in 2. On the same structures the error was 0.26 eV (30%) in HSE06-D3(BJ), 0.28 eV (33%) in rev-vdW-DF2, 0.48 eV (56%) in RPBE. Of 5 differences over 0.3 eV between those cases, r²SCAN+rVV10 had the right sign in 3, and was off by 0.45 eV (55%) on average. One reference was measured in supercritical CO₂, and one is our slope through two measured rates. No barrier of a metal precursor, or on a nitride, was checked. As a rough test of energies, one molecule's ligand exchanges in r²SCAN+rVV10 released this share of a whole cycle's measured heat, which includes the film's condensation: 72% for Al₂O₃. These checks, and any counts of repeated searches, are from calculations in our DFT code, another code. On our DFT code's structures for 81 cases, VASP's barriers and energies differed from that code's by a mean 0.016 eV in r²SCAN+rVV10 (1.4% of their mean size), by 0.009 eV or less in HSE06-D3(BJ) and RPBE (under 1%), and by 0.031 eV in rev-vdW-DF2 (3%). In the 38 quickest of 64 cases that were repeated whole, r²SCAN+rVV10's values differed by a median 0.013 eV (1%). But three of those searches ended with another path or site, and had values up to fourfold, or 1.5 eV, apart. RPBE has no dispersion term, so can put a state that dispersion binds, as it does a large adsorbed molecule, far too high. The methods' agreement is therefore also counted without it."}], "members": [{"member": "Ge", "r²SCAN+rVV10": -0.02, "CCSD(T) on a cluster": 0.2, "HSE06-D3(BJ)": 0.0, "rev-vdW-DF2": 0.07, "RPBE": 0.54, "ωB97M-V on a cluster": 0.16}, {"member": "Sn", "r²SCAN+rVV10": 0.23, "CCSD(T) on a cluster": 0.43, "HSE06-D3(BJ)": 0.29, "rev-vdW-DF2": 0.26, "RPBE": 0.74, "ωB97M-V on a cluster": 0.43}, {"member": "Ti", "r²SCAN+rVV10": 0.38, "CCSD(T) on a cluster": 0.63, "HSE06-D3(BJ)": 0.41, "rev-vdW-DF2": 0.41, "RPBE": 0.94, "ωB97M-V on a cluster": 0.56}, {"member": "Zr", "r²SCAN+rVV10": 0.68, "HSE06-D3(BJ)": 0.74, "rev-vdW-DF2": 0.65, "RPBE": 1.15}], "agreement": {"margin": 0.03, "all methods but CCSD(T) on a cluster and RPBE and ωB97M-V on a cluster": {"on_each_member's_sign": {"agree": 3, "disagree": 0, "too_close_to_tell": 1}, "on_each_pair's_order": {"agree": 6, "disagree": 0}}, "all methods": {"on_each_member's_sign": {"agree": 3, "disagree": 0, "too_close_to_tell": 1}, "on_each_pair's_order": {"agree": 6, "disagree": 0}}, "HSE06-D3(BJ) against r²SCAN+rVV10": {"on_each_member's_sign": {"agree": 3, "disagree": 0, "too_close_to_tell": 1}, "on_each_pair's_order": {"agree": 6, "disagree": 0}, "mean_difference": 0.0425, "mean_absolute_difference_as_percent_of_the_mean_size": 13.0, "mean_absolute_difference_in_changes_between_members_as_percent_of_their_mean_size": 6.7}, "rev-vdW-DF2 against r²SCAN+rVV10": {"on_each_member's_sign": {"agree": 3, "disagree": 0, "too_close_to_tell": 1}, "on_each_pair's_order": {"agree": 6, "disagree": 0}, "mean_difference": 0.03, "mean_absolute_difference_as_percent_of_the_mean_size": 13.7, "mean_absolute_difference_in_changes_between_members_as_percent_of_their_mean_size": 16.0}, "RPBE against r²SCAN+rVV10": {"on_each_member's_sign": {"agree": 3, "disagree": 0, "too_close_to_tell": 1}, "on_each_pair's_order": {"agree": 6, "disagree": 0}, "mean_difference": 0.525, "mean_absolute_difference_as_percent_of_the_mean_size": 160.3, "mean_absolute_difference_in_changes_between_members_as_percent_of_their_mean_size": 14.2}, "CCSD(T) on a cluster against r²SCAN+rVV10": {"on_each_member's_sign": {"agree": 2, "disagree": 0, "too_close_to_tell": 1}, "on_each_pair's_order": {"agree": 3, "disagree": 0}, "mean_difference": 0.223, "mean_absolute_difference_as_percent_of_the_mean_size": 106.3, "mean_absolute_difference_in_changes_between_members_as_percent_of_their_mean_size": 12.5}, "ωB97M-V on a cluster against r²SCAN+rVV10": {"on_each_member's_sign": {"agree": 2, "disagree": 0, "too_close_to_tell": 1}, "on_each_pair's_order": {"agree": 3, "disagree": 0}, "mean_difference": 0.187, "mean_absolute_difference_as_percent_of_the_mean_size": 88.9, "mean_absolute_difference_in_changes_between_members_as_percent_of_their_mean_size": 5.0}}}, {"quantity": "the adsorption energy, in eV", "methods_and_checks": [{"for": ["Ge", "Sn", "Ti"], "about": "Plane-wave PAW DFT on slabs in VASP 6.6.1, with no zero-point terms. A learned potential proposed the structures, r²SCAN+rVV10 converged them, and any other method is a single point on those. This sort of step missed our check against measurements. Against 4 measured apparent activation energies, of silanes with silica's OH and of water with Al–CH₃, with zero-point terms added, r²SCAN+rVV10 was off by 0.27 eV on average (31% of their mean size), and too low in 2. On the same structures the error was 0.26 eV (30%) in HSE06-D3(BJ), 0.28 eV (33%) in rev-vdW-DF2, 0.48 eV (56%) in RPBE. Of 5 differences over 0.3 eV between those cases, r²SCAN+rVV10 had the right sign in 3, and was off by 0.45 eV (55%) on average. One reference was measured in supercritical CO₂, and one is our slope through two measured rates. No barrier of a metal precursor, or on a nitride, was checked. As a rough test of energies, one molecule's ligand exchanges in r²SCAN+rVV10 released this share of a whole cycle's measured heat, which includes the film's condensation: 72% for Al₂O₃. These checks, and any counts of repeated searches, are from calculations in our DFT code, another code. On our DFT code's structures for 81 cases, VASP's barriers and energies differed from that code's by a mean 0.016 eV in r²SCAN+rVV10 (1.4% of their mean size), by 0.009 eV or less in HSE06-D3(BJ) and RPBE (under 1%), and by 0.031 eV in rev-vdW-DF2 (3%). In the 38 quickest of 64 cases that were repeated whole, r²SCAN+rVV10's values differed by a median 0.013 eV (1%). But three of those searches ended with another path or site, and had values up to fourfold, or 1.5 eV, apart. RPBE has no dispersion term, so can put a state that dispersion binds, as it does a large adsorbed molecule, far too high. The methods' agreement is therefore also counted without it. A value “on a cluster” is a hybrid's on the slab, corrected to the named method on a cluster that is cut from it, and so isn't independent of that hybrid's."}, {"for": ["Zr"], "about": "Plane-wave PAW DFT on slabs in VASP 6.6.1, with no zero-point terms. A learned potential proposed the structures, r²SCAN+rVV10 converged them, and any other method is a single point on those. This sort of step missed our check against measurements. Against 4 measured apparent activation energies, of silanes with silica's OH and of water with Al–CH₃, with zero-point terms added, r²SCAN+rVV10 was off by 0.27 eV on average (31% of their mean size), and too low in 2. On the same structures the error was 0.26 eV (30%) in HSE06-D3(BJ), 0.28 eV (33%) in rev-vdW-DF2, 0.48 eV (56%) in RPBE. Of 5 differences over 0.3 eV between those cases, r²SCAN+rVV10 had the right sign in 3, and was off by 0.45 eV (55%) on average. One reference was measured in supercritical CO₂, and one is our slope through two measured rates. No barrier of a metal precursor, or on a nitride, was checked. As a rough test of energies, one molecule's ligand exchanges in r²SCAN+rVV10 released this share of a whole cycle's measured heat, which includes the film's condensation: 72% for Al₂O₃. These checks, and any counts of repeated searches, are from calculations in our DFT code, another code. On our DFT code's structures for 81 cases, VASP's barriers and energies differed from that code's by a mean 0.016 eV in r²SCAN+rVV10 (1.4% of their mean size), by 0.009 eV or less in HSE06-D3(BJ) and RPBE (under 1%), and by 0.031 eV in rev-vdW-DF2 (3%). In the 38 quickest of 64 cases that were repeated whole, r²SCAN+rVV10's values differed by a median 0.013 eV (1%). But three of those searches ended with another path or site, and had values up to fourfold, or 1.5 eV, apart. RPBE has no dispersion term, so can put a state that dispersion binds, as it does a large adsorbed molecule, far too high. The methods' agreement is therefore also counted without it."}], "members": [{"member": "Ge", "r²SCAN+rVV10": -0.83, "CCSD(T) on a cluster": -0.67, "HSE06-D3(BJ)": -0.77, "rev-vdW-DF2": -0.76, "RPBE": -0.25, "ωB97M-V on a cluster": -0.74}, {"member": "Sn", "r²SCAN+rVV10": -1.29, "CCSD(T) on a cluster": -1.16, "HSE06-D3(BJ)": -1.21, "rev-vdW-DF2": -1.14, "RPBE": -0.62, "ωB97M-V on a cluster": -1.21}, {"member": "Ti", "r²SCAN+rVV10": -1.22, "CCSD(T) on a cluster": -1.2, "HSE06-D3(BJ)": -1.22, "rev-vdW-DF2": -1.09, "RPBE": -0.57, "ωB97M-V on a cluster": -1.22}, {"member": "Zr", "r²SCAN+rVV10": -1.21, "HSE06-D3(BJ)": -1.16, "rev-vdW-DF2": -1.13, "RPBE": -0.72}], "agreement": {"margin": 0.03, "all methods but CCSD(T) on a cluster and RPBE and ωB97M-V on a cluster": {"on_each_member's_sign": {"agree": 4, "disagree": 0}, "on_each_pair's_order": {"agree": 3, "disagree": 1, "too_close_to_tell": 2}}, "all methods": {"on_each_member's_sign": {"agree": 4, "disagree": 0}, "on_each_pair's_order": {"agree": 3, "disagree": 3}}, "HSE06-D3(BJ) against r²SCAN+rVV10": {"on_each_member's_sign": {"agree": 4, "disagree": 0}, "on_each_pair's_order": {"agree": 4, "disagree": 0, "too_close_to_tell": 2}, "mean_difference": 0.0475, "mean_absolute_difference_as_percent_of_the_mean_size": 4.2, "mean_absolute_difference_in_changes_between_members_as_percent_of_their_mean_size": 18.0}, "rev-vdW-DF2 against r²SCAN+rVV10": {"on_each_member's_sign": {"agree": 4, "disagree": 0}, "on_each_pair's_order": {"agree": 4, "disagree": 0, "too_close_to_tell": 2}, "mean_difference": 0.108, "mean_absolute_difference_as_percent_of_the_mean_size": 9.5, "mean_absolute_difference_in_changes_between_members_as_percent_of_their_mean_size": 20.9}, "RPBE against r²SCAN+rVV10": {"on_each_member's_sign": {"agree": 4, "disagree": 0}, "on_each_pair's_order": {"agree": 4, "disagree": 1, "too_close_to_tell": 1}, "mean_difference": 0.598, "mean_absolute_difference_as_percent_of_the_mean_size": 52.5, "mean_absolute_difference_in_changes_between_members_as_percent_of_their_mean_size": 43.9}, "CCSD(T) on a cluster against r²SCAN+rVV10": {"on_each_member's_sign": {"agree": 3, "disagree": 0}, "on_each_pair's_order": {"agree": 2, "disagree": 1}, "mean_difference": 0.103, "mean_absolute_difference_as_percent_of_the_mean_size": 9.3, "mean_absolute_difference_in_changes_between_members_as_percent_of_their_mean_size": 30.4}, "ωB97M-V on a cluster against r²SCAN+rVV10": {"on_each_member's_sign": {"agree": 3, "disagree": 0}, "on_each_pair's_order": {"agree": 2, "disagree": 0, "too_close_to_tell": 1}, "mean_difference": 0.0567, "mean_absolute_difference_as_percent_of_the_mean_size": 5.1, "mean_absolute_difference_in_changes_between_members_as_percent_of_their_mean_size": 19.6}}}, {"quantity": "the reaction energy, in eV", "methods_and_checks": [{"for": ["Ge", "Sn", "Ti"], "about": "Plane-wave PAW DFT on slabs in VASP 6.6.1, with no zero-point terms. A learned potential proposed the structures, r²SCAN+rVV10 converged them, and any other method is a single point on those. This sort of step missed our check against measurements. Against 4 measured apparent activation energies, of silanes with silica's OH and of water with Al–CH₃, with zero-point terms added, r²SCAN+rVV10 was off by 0.27 eV on average (31% of their mean size), and too low in 2. On the same structures the error was 0.26 eV (30%) in HSE06-D3(BJ), 0.28 eV (33%) in rev-vdW-DF2, 0.48 eV (56%) in RPBE. Of 5 differences over 0.3 eV between those cases, r²SCAN+rVV10 had the right sign in 3, and was off by 0.45 eV (55%) on average. One reference was measured in supercritical CO₂, and one is our slope through two measured rates. No barrier of a metal precursor, or on a nitride, was checked. As a rough test of energies, one molecule's ligand exchanges in r²SCAN+rVV10 released this share of a whole cycle's measured heat, which includes the film's condensation: 72% for Al₂O₃. These checks, and any counts of repeated searches, are from calculations in our DFT code, another code. On our DFT code's structures for 81 cases, VASP's barriers and energies differed from that code's by a mean 0.016 eV in r²SCAN+rVV10 (1.4% of their mean size), by 0.009 eV or less in HSE06-D3(BJ) and RPBE (under 1%), and by 0.031 eV in rev-vdW-DF2 (3%). In the 38 quickest of 64 cases that were repeated whole, r²SCAN+rVV10's values differed by a median 0.013 eV (1%). But three of those searches ended with another path or site, and had values up to fourfold, or 1.5 eV, apart. RPBE has no dispersion term, so can put a state that dispersion binds, as it does a large adsorbed molecule, far too high. The methods' agreement is therefore also counted without it. A value “on a cluster” is a hybrid's on the slab, corrected to the named method on a cluster that is cut from it, and so isn't independent of that hybrid's."}, {"for": ["Zr"], "about": "Plane-wave PAW DFT on slabs in VASP 6.6.1, with no zero-point terms. A learned potential proposed the structures, r²SCAN+rVV10 converged them, and any other method is a single point on those. This sort of step missed our check against measurements. Against 4 measured apparent activation energies, of silanes with silica's OH and of water with Al–CH₃, with zero-point terms added, r²SCAN+rVV10 was off by 0.27 eV on average (31% of their mean size), and too low in 2. On the same structures the error was 0.26 eV (30%) in HSE06-D3(BJ), 0.28 eV (33%) in rev-vdW-DF2, 0.48 eV (56%) in RPBE. Of 5 differences over 0.3 eV between those cases, r²SCAN+rVV10 had the right sign in 3, and was off by 0.45 eV (55%) on average. One reference was measured in supercritical CO₂, and one is our slope through two measured rates. No barrier of a metal precursor, or on a nitride, was checked. As a rough test of energies, one molecule's ligand exchanges in r²SCAN+rVV10 released this share of a whole cycle's measured heat, which includes the film's condensation: 72% for Al₂O₃. These checks, and any counts of repeated searches, are from calculations in our DFT code, another code. On our DFT code's structures for 81 cases, VASP's barriers and energies differed from that code's by a mean 0.016 eV in r²SCAN+rVV10 (1.4% of their mean size), by 0.009 eV or less in HSE06-D3(BJ) and RPBE (under 1%), and by 0.031 eV in rev-vdW-DF2 (3%). In the 38 quickest of 64 cases that were repeated whole, r²SCAN+rVV10's values differed by a median 0.013 eV (1%). But three of those searches ended with another path or site, and had values up to fourfold, or 1.5 eV, apart. RPBE has no dispersion term, so can put a state that dispersion binds, as it does a large adsorbed molecule, far too high. The methods' agreement is therefore also counted without it."}], "members": [{"member": "Ge", "r²SCAN+rVV10": 0.29, "HSE06-D3(BJ)": 0.34, "rev-vdW-DF2": 0.31, "RPBE": 0.34}, {"member": "Sn", "r²SCAN+rVV10": 0.63, "HSE06-D3(BJ)": 0.72, "rev-vdW-DF2": 0.64, "RPBE": 0.69}, {"member": "Ti", "r²SCAN+rVV10": 0.63, "HSE06-D3(BJ)": 0.64, "rev-vdW-DF2": 0.64, "RPBE": 0.65}, {"member": "Zr", "r²SCAN+rVV10": 0.87, "HSE06-D3(BJ)": 0.91, "rev-vdW-DF2": 0.83, "RPBE": 0.73}], "agreement": {"margin": 0.03, "all methods but RPBE": {"on_each_member's_sign": {"agree": 4, "disagree": 0}, "on_each_pair's_order": {"agree": 5, "disagree": 0, "too_close_to_tell": 1}}, "all methods": {"on_each_member's_sign": {"agree": 4, "disagree": 0}, "on_each_pair's_order": {"agree": 5, "disagree": 0, "too_close_to_tell": 1}}, "HSE06-D3(BJ) against r²SCAN+rVV10": {"on_each_member's_sign": {"agree": 4, "disagree": 0}, "on_each_pair's_order": {"agree": 5, "disagree": 0, "too_close_to_tell": 1}, "mean_difference": 0.0475, "mean_absolute_difference_as_percent_of_the_mean_size": 7.9, "mean_absolute_difference_in_changes_between_members_as_percent_of_their_mean_size": 14.4}, "rev-vdW-DF2 against r²SCAN+rVV10": {"on_each_member's_sign": {"agree": 4, "disagree": 0}, "on_each_pair's_order": {"agree": 5, "disagree": 0, "too_close_to_tell": 1}, "mean_difference": 0.0, "mean_absolute_difference_as_percent_of_the_mean_size": 3.3, "mean_absolute_difference_in_changes_between_members_as_percent_of_their_mean_size": 10.3}, "RPBE against r²SCAN+rVV10": {"on_each_member's_sign": {"agree": 4, "disagree": 0}, "on_each_pair's_order": {"agree": 5, "disagree": 0, "too_close_to_tell": 1}, "mean_difference": -0.0025, "mean_absolute_difference_as_percent_of_the_mean_size": 11.2, "mean_absolute_difference_in_changes_between_members_as_percent_of_their_mean_size": 36.2}}}]}